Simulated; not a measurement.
{"formula": "Pd5Pt2Au5", "space_group": "C2/m", "property": "Bader charges", "method": {"name": "r²SCAN, with Bader's analysis of the density", "program": "our DFT code", "known_error": "In our tests on over 100 crystals, our DFT code's and VASP's mean charges of an element differed by 0.01 e in the median, and by about 0.3 e at most, in perchlorates, where our DFT code's match a calculation with all the electrons."}, "notes": ["A Bader charge is not an oxidation state: in a salt it's usually smaller, and in an alloy it also counts how the atoms share the space.", "Our own script averages the atoms' charges, and gives any maximum of the density on a bond between two like atoms of a non-metal or metalloid to those atoms.", "Electrons between the atoms, as in an electride, count as an atom's unless the density has a maximum there.", "The values leave out spin–orbit coupling."], "values": {"mean_charges_e": {"Pd": 0.1, "Pt": -0.11, "Au": -0.05}, "mean_basin_volumes_Å3": {"Pd": 14.8, "Pt": 16.8, "Au": 16.9}}, "structure": {"cell": {"a": 12.001, "b": 3.942, "c": 9.064, "beta": 116.35}, "sites": [["Pd", "2a", 0, 0, 0], ["Pd", "4i", 0.0845, 0, 0.7525], ["Pd", "4i", 0.1667, 0, 0.499], ["Pt", "4i", 0.3314, 0, 0.001], ["Au", "2d", 0, 0.5, 0.5], ["Au", "4i", 0.2505, 0, 0.2507], ["Au", "4i", 0.4184, 0, 0.7518]], "relaxed_in": "r²SCAN", "starting_structure": "a calculated one from the Alexandria database"}, "ground_state": {"method": "r²SCAN", "program": "our DFT code", "energy_above_hull_meV_per_atom": 41, "magnetic_order": "none"}, "run_times": {"this_property": ["Our DFT code, r²SCAN single point with Bader charges (12 atoms, 480 k-points): 35 s on 16 vCPUs (Intel Xeon)."]}}